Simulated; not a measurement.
{"formula": "TiVB3", "space_group": "Cmcm", "property": "electric field gradients and quadrupole couplings", "method": {"name": "r²SCAN", "program": "dft", "known_error": "In our tests on 74 crystals, 83 quadrupole couplings of various elements lay typically 10% from the measured ones, and within 25% four times in five, though small ones can be far off."}, "notes": ["The gradients are for atoms at rest. Vzz is the tensor's principal value of largest size. A coupling is the size of eQVzz/h, for the isotope's tabulated quadrupole moment Q (Stone, IAEA, INDC(NDS)-0833, 2021). A site's number counts its element's sites in the structure's order."], "caution": "Some of these results are doubtful; see the notes after them.", "values": {"sites": {"Ti": {"Vzz_1e21_V_per_m2": 1.4, "asymmetry": 0.42, "isotope": "49Ti", "quadrupole_coupling_size_MHz": 8.36, "highest_NQR_line_MHz": 1.76}, "V": {"Vzz_1e21_V_per_m2": -2.42, "asymmetry": 1.0, "isotope": "51V", "quadrupole_coupling_size_MHz": 3.04, "highest_NQR_line_MHz": 0.582}, "B1": {"Vzz_1e21_V_per_m2": -0.08, "asymmetry": 0.14, "Vzz_axis": "along b (towards a neighbouring B)", "isotope": "11B", "quadrupole_coupling_size_MHz": 0.076, "highest_NQR_line_MHz": 0.038}, "B2": {"Vzz_1e21_V_per_m2": 0.18, "asymmetry": 0.28, "Vzz_axis": "along a", "isotope": "11B", "quadrupole_coupling_size_MHz": 0.176, "highest_NQR_line_MHz": 0.089}, "B3": {"Vzz_1e21_V_per_m2": 0.11, "asymmetry": 0.63, "Vzz_axis": "along a", "isotope": "11B", "quadrupole_coupling_size_MHz": 0.111, "highest_NQR_line_MHz": 0.059}}}, "structure": {"cell": {"a": 3.13, "b": 18.498, "c": 3.001}, "sites": [["Ti", "4c", 0, 0.0714, 0.25], ["V", "4c", 0, 0.7941, 0.25], ["B", "4c", 0, 0.3812, 0.25], ["B", "4c", 0, 0.4761, 0.25], ["B", "4c", 0, 0.6696, 0.25]], "relaxed_in": "r²SCAN", "starting_structure": "a calculated one from the Alexandria database"}, "ground_state": {"method": "r²SCAN", "program": "dft", "energy_above_hull_meV_per_atom": 21, "magnetic_order": "none"}, "notes_on_the_results": {"notes": ["By Löwdin's projections, B1's p orbital along the axis of Vzz holds 0.88 electrons, and the two across it 0.90 each on average; B2's p orbital along the axis of Vzz holds 0.93 electrons, and the two across it 0.87 each on average; B3's p orbital along the axis of Vzz holds 0.93 electrons, and the two across it 0.90 each on average. These counts move charge from anions to cations, so they compare only between sites with like neighbours, and to about 0.03 electron. In our tests an imbalance of under 0.2 electron followed the gradient poorly.", "At Ti and V, a coarser mesh of k-points may change the gradient by up to a quarter, or by 0.04 × 10²¹ V/m² where it is small.", "Where the asymmetry is near 1, Vzz's sign and axis say little."]}, "run_times": {"this_property": ["r²SCAN single point with electric field gradients, 2 runs (10 atoms): 9 s (2,080 k-points) and 17 s (5,040 k-points) on 16 vCPUs (AMD EPYC).", "r²SCAN single point (10 atoms, 1,040 k-points): 22 s on 4 vCPUs (AMD EPYC).", "Together these used 8.4 vCPU-minutes."]}}